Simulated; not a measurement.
{"formula": "V5GaAl2", "space_group": "I4/mmm", "property": "magnetic ground state among collinear orders", "method": {"name": "r²SCAN", "program": "dft", "known_error": "On metals of V to Ni other than oxides and halides in our tests, it told rightly whether a magnet has a net moment or is an antiferromagnet in 82 of 96, made strong magnets' net moments 14% too large on average, and gave moments to 13 of 22 that have no magnetic order. Its competing phases and elements may have used any of our builds. Put on one zero, their energies agreed within 0.13 meV per atom in nine of ten, but about one magnetic run in fifty ended in another state."}, "notes": ["The moments are spins alone, and a site's is that within a sphere whose radius is about 0.4 of its atom's shortest bond.", "A label such as V2 counts that element's sites, in the structure's order.", "Plain r²SCAN's moments in the antiferromagnetic metals that we tested were about right where the measured ones are large, but 1 to 2 μB too high where those are about 2 μB or less. Plain r²SCAN also gives moments, small or large, to many metals that have no magnetic order."], "caution": "Some of these results are doubtful; see the notes after them.", "values": {"magnetic_order": "antiferromagnetic", "kind_of_order_is_decided_in_this_method": true, "net_moment_μB_per_formula_unit": 0.0, "site_moments_μB": {"V2": [0.93, -0.93]}, "list_of_orders": [{"order": "spins opposed in all of the V2–V2 pairs at 2.60 Å, half of the V1–V2 pairs at 2.75 Å, all of the V2–V2 pairs at 4.07 Å and none at 4.09 Å", "energy_meV_per_magnetic_atom": -7.4}, {"order": "the ground state's order (spins opposed in all of the V2–V2 pairs at 2.60 Å, all at 4.07 Å and none at 4.09 Å)", "energy_meV_per_magnetic_atom": -7.2}, {"order": "spins opposed in all of the V2–V2 pairs at 2.60 Å, none at 4.07 Å and all at 4.09 Å (0.6 μB on only 4/5 of the V)", "energy_meV_per_magnetic_atom": -4.1}, {"order": "no moments", "energy_meV_per_magnetic_atom": 0}]}, "structure": {"cell": {"a": 3.695, "c": 16.377}, "sites": [["V", "2a", 0, 0, 0], ["V", "8g", 0, 0.5, 0.1256], ["Ga", "2b", 0, 0, 0.5], ["Al", "4e", 0, 0, 0.249]], "relaxed_in": "r²SCAN", "starting_structure": "a calculated one from the Alexandria database"}, "ground_state": {"method": "r²SCAN", "program": "dft", "energy_above_hull_meV_per_atom": 64}, "notes_on_the_results": {"notes": ["By their coarse meshes of k-points, the list's energies can be several meV off.", "Spins are opposed in all of the V2–V2 pairs at 2.61 Å and in none at 3.70 Å. DFT often gives a metal weak moments that the real one lacks, so this one's may not be real.", "This is the lowest state found from 15 collinear starts. The list's distances and energies, per magnetic atom, are from rougher runs with fewer k-points, on the structure relaxed from parallel spins. With the two compared states relaxed and with the full k-points, this state lies 9.9 meV per magnetic atom below the state without moments. The order that is lowest in the list has no final run to set against this one, so the pattern of the opposed spins is in doubt. The atoms that count as magnetic here are 4/5 of the V."]}}